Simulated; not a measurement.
{"formula": "TlCuThSe3", "space_group": "Cmcm", "property": "effective masses", "method": {"name": "r²SCAN+rVV10 without spin–orbit coupling or phonons, as the bare bands' conductivity masses, averaged over each edge's carriers at 300 K", "program": "The DFT code and BoltzTraP2 26.3.1", "known_error": "We have no test on the bands of thorium, whose masses depend strongly on the functional."}, "notes": ["A carrier's mass is the harmonic mean over directions.", "The distance to the next band is the least at one k-point, among the states within 0.1 eV of the edge.", "In reality an actinide's 5f bands are much changed by spin–orbit coupling and by correlation, which are left out, so the figures for any edge that is made of them are only a rough guide.", "Coordinates of k are in the reciprocal axes of the conventional cell.", "The remaining notes are on the crystal's structure and ground state.", "r²SCAN+rVV10 puts Cu's and Ag's filled d levels too high, so such a compound's gap is typically 0.6 to 1.1 eV too narrow, and can close."], "values": {"electron_mass_mₑ": 1.2, "electron_masses_by_direction_mₑ": {"along a": 0.62, "along b": 1.5, "along c": 5.2}, "electron_density_of_states_mass_mₑ": 1.7, "effective_density_of_conduction_states_at_300_K_per_cm3": 5.5e+19, "conduction_bottom_at": "zone-boundary point k = (0, 1, 0)", "distance_to_the_next_conduction_band_eV": 0.0, "hole_mass_mₑ": 1.5, "hole_masses_by_direction_mₑ": {"along a": 1.0, "along b": 1.3, "along c": 3.7}, "hole_density_of_states_mass_mₑ": 1.7, "effective_density_of_valence_states_at_300_K_per_cm3": 5.6e+19, "valence_top_at": "Γ", "distance_to_the_next_valence_band_eV": 0.0}, "structure": {"cell": {"a": 4.173, "b": 14.232, "c": 10.887}, "sites": [["Tl", "4c", 0, 0.2518, 0.25], ["Cu", "4c", 0, 0.5343, 0.25], ["Th", "4a", 0, 0, 0], ["Se", "4c", 0, 0.9328, 0.25], ["Se", "8f", 0, 0.367, 0.5664]], "relaxed_in": "r²SCAN+rVV10", "starting_structure": "a measured one from the Crystallography Open Database"}, "ground_state": {"method": "r²SCAN+rVV10", "program": "dft", "energy_above_hull_meV_per_atom": 0, "magnetic_order": "none"}, "run_times": {"this_property": ["r²SCAN+rVV10 single point with band energies, 6 runs (12 atoms, 48 k-points): from 10 s (bands at 42 k-points) to 23 s (bands at 320 k-points) on 16 vCPUs (AMD EPYC), summing to 1.8 min.", "BoltzTraP2, band interpolation and Boltzmann transport (12 atoms, 7 bands, 504 irreducible k-points): 12 s on 4 vCPUs (Intel Xeon).", "Together these used 29 vCPU-minutes."]}}